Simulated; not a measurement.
{"formula": "AgGaO2", "space_group": "P6_3/mmc", "property": "dielectric response", "method": {"name": "r²SCAN perturbation theory, at 0 K", "program": "dft", "known_error": "In our tests against measurements, in r²SCAN, electronic permittivities over 5, in transition metals' compounds, were typically 16% too high (12 crystals), and static ones under 20 in those compounds were 13% off (10, mostly measured at room temperature)."}, "notes": ["In our tests on crystals that have gaps under 1.5 eV and no Pb or Bi, the electronic permittivity was up to 40% off.", "The indices and the reflectance, at normal incidence, hold well below the gap and above the vibrations, and the polarisability is by Clausius and Mossotti's relation. A single permittivity is a mean over directions, and the single index and the reflectance follow from the mean electronic permittivity. The principal indices are listed lowest first, and the birefringence is their spread.", "Tensors have x along a and y in the plane of a and b, and a Born tensor is that of the atom at its site's listed position, with a row for each direction of the field.", "The listed frequencies are harmonic, at Γ and transverse, with each degenerate set given once. Stability away from Γ wasn't calculated.", "The remaining notes are on the crystal's structure and ground state.", "r²SCAN puts Cu's and Ag's filled d levels too high, so such a compound's gap is typically 0.8 to 1.5 eV too narrow, and can close."], "caution": "Some of these results are doubtful; see the notes after them.", "structure": {"cell": {"a": 2.984, "c": 12.418}, "sites": [["Ag", "2c", "1/3", "2/3", 0.25], ["Ga", "2a", 0, 0, 0], ["O", "4f", "1/3", "2/3", 0.0808]], "relaxed_in": "r²SCAN", "starting_structure": "a calculated one from the Open Quantum Materials Database"}, "values": {"static_permittivity": 10.6, "electronic_permittivity": 5.57, "ionic_permittivity": 5.07, "refractive_index": 2.36, "principal_refractive_indices": [2.294, 2.393, 2.393], "birefringence": 0.098, "reflectance_below_the_gap": 0.164, "electronic_polarisability_Å3_per_formula_unit": 6.9, "static_permittivity_tensor": [[11.8, 0, 0], [0, 11.8, 0], [0, 0, 8.27]], "electronic_permittivity_tensor": [[5.72, 0, 0], [0, 5.72, 0], [0, 0, 5.26]], "born_charges_e": [{"site": "Ag", "mean": 1.17, "tensor": [[0.78, 0, 0], [0, 0.78, 0], [0, 0, 1.96]]}, {"site": "Ga", "mean": 3.25, "tensor": [[3.45, 0, 0], [0, 3.45, 0], [0, 0, 2.87]]}, {"site": "O", "mean": -2.21, "tensor": [[-2.11, 0, 0], [0, -2.11, 0], [0, 0, -2.41]]}], "infrared_active_frequencies_cm-1": [81, 292, 365, 548], "permittivity_that_each_adds": [0.3, 0.0, 3.76, 1.0], "other_optical_frequencies_cm-1": [33, 57, 189, 207, 355, 360, 371, 661, 670, 699], "highest_polar_longitudinal_frequency_cm-1": 687}, "measured": ["Measured on AgGaO2 (3-layer polytype, R-3m): highest zone-centre phonon 674 cm⁻¹ (powder, Raman)."], "ground_state": {"method": "r²SCAN", "program": "dft", "energy_above_hull_meV_per_atom": 0, "magnetic_order": "none"}, "notes_on_the_results": {"notes": ["The k-mesh may be coarse for the vibrations. It wasn't refined further, since a small error in their forces would change the static permittivity by under 4%.", "Of the 5.07 that the ions add to the mean permittivity, 3.76 comes from the vibration at 365 cm⁻¹ (kinetic energy 73% O and 27% Ga) and 1.00 from that at 548 cm⁻¹ (82% O and 14% Ga). The lowest vibration that adds 0.1 or more is at 81 cm⁻¹ (48% Ag, 39% Ga and 12% O), and adds 0.30. The polar vibrations' mean frequency, weighted by what each adds and taken over inverse squares, is 255 cm⁻¹.", "The lowest optical vibration's kinetic energy is 70% Ga and 30% O, and the highest one's 95% O.", "The structure's symmetry forbids piezoelectricity."]}, "run_times": {"this_property": ["r²SCAN DFPT Γ-point phonons, permittivity and Born charges with their ground state (8 atoms, 243 k-points, further k-points of its own for the field's response): 20 s on 16 vCPUs (AMD EPYC)."]}}